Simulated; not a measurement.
{"formula": "La4MnSi3O13", "space_group": "P6_3", "property": "Bader charges", "method": {"name": "r²SCAN+U (U = 1.7 eV on Mn), with Bader's analysis of the density", "program": "our DFT code", "known_error": "In our tests on over 100 crystals, our DFT code's and VASP's mean charges of an element differed by 0.01 e in the median, and by about 0.3 e at most, in perchlorates, where our DFT code's match a calculation with all the electrons."}, "notes": ["Sites are numbered by element in the order of the structure's list, and are given only where an element's atoms differ by 0.05 e or more.", "A Bader charge is not an oxidation state: in a salt it's usually smaller, and in an alloy it also counts how the atoms share the space.", "Our own script averages the atoms' charges, and gives any maximum of the density on a bond between two like atoms of a non-metal or metalloid to those atoms.", "The remaining notes are on the crystal's structure and ground state.", "In our tests on oxides of divalent Mn or Ni, the gap in r²SCAN with a U was mostly too narrow, by up to 1.8 eV.", "r²SCAN+U can choose the wrong magnetic order, or give one to a crystal that really has none."], "caution": "The crystal's structure or ground state is in some doubt; see the notes after the results.", "values": {"mean_charges_e": {"La": 2.22, "Mn": 1.59, "Si": 3.3, "O": -1.57}, "charges_of_unlike_sites_e": {"O1": -1.35, "O2": -1.57, "O3": -1.57, "O4": -1.59, "O5": -1.6}, "mean_basin_volumes_Å3": {"La": 18.1, "Mn": 10.9, "Si": 2.8, "O": 14.5}}, "structure": {"cell": {"a": 9.596, "c": 7.036}, "sites": [["La", "2b", "1/3", "2/3", 0], ["La", "6c", 0.0159, 0.2444, 0.2539], ["Mn", "2b", "1/3", "2/3", 0.4968], ["Si", "6c", 0.0291, 0.4046, 0.7565], ["O", "2a", 0, 0, 0.3213], ["O", "6c", 0.0541, 0.2971, 0.594], ["O", "6c", 0.1099, 0.3769, 0.9472], ["O", "6c", 0.1318, 0.597, 0.7152], ["O", "6c", 0.163, 0.6661, 0.2797]], "relaxed_in": "r²SCAN+U (U = 1.7 eV on Mn)", "starting_structure": "a guess, made by putting other elements into another crystal's structure, and relaxing or resizing it with learned potentials"}, "ground_state": {"method": "r²SCAN+U", "program": "our DFT code", "energy_above_hull_meV_per_atom": 0, "magnetic_order": "ferromagnetic", "kind_of_order_is_decided_in_this_method": false}, "notes_on_the_results": {"notes": ["The remaining notes are on the crystal's structure and ground state.", "The magnetic order is undecided, since the lowest states are too close to rank with confidence.", "The gap depends on the order: in r²SCAN+U and on the same k-points, another state, with opposed spins and no net moment, has a gap that is 0.08 eV wider."]}, "run_times": {"this_property": ["Our DFT code, r²SCAN+U single point with Bader charges (42 atoms, 96 k-points, spin-polarised): 1.7 min on 16 vCPUs (AMD EPYC)."]}}